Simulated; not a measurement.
{"formula": "KNbS2", "space_group": "P6_3/mmc", "property": "point defect", "of": {"defect": "interstitial H"}, "method": {"name": "DD-RSH-CAM supercell at one k-point, with the atoms held where r²SCAN left them after a search in PBEsol, and corrected for its size", "program": "VASP 6.6.1, with our DFT code for the band gap and the permittivities, and pydefect 0.10.1 for the correction", "known_error": "Hydrogen's levels were 0.13 eV from measured ones on average in eight semiconductors."}, "notes": ["Charges from +1 to −1 were calculated, in a supercell of 72 atoms whose images lie 10.4 Å apart. There, at one mean-value k-point, away from Γ, VASP relaxed ten defect structures with PBEsol, and then, with r²SCAN, the best at each charge that the defect held. A relaxation stops, often at its first step in the second functional, once it is predicted to gain under 4 meV more in the first or 8 meV in the second, and that gain is counted. One that runs out of steps may have up to 50 meV left. The size correction (after Kumagai and Oba) uses a static permittivity of 7.4 to 13.8 by axis.", "VASP then ran DD-RSH-CAM on three of the defect's structures and on the perfect cell, with the atoms held. Those are the states that were stable in r²SCAN or might become so, and the hybrid hasn't tested any other charge. The valence-band top is the perfect cell's highest level, moved by r²SCAN's step from its k-point to the true top, and the gap of 1.4 eV is DD-RSH-CAM's by our DFT code. DD-RSH-CAM's share of exact exchange falls from 100% at short range to 10% at long range, which is the inverse of the crystal's electronic permittivity, and is half way between at 0.4 Å. Where a band edge is made of d levels whose shell isn't full, DD-RSH-CAM's gap can be far too wide: by 1 to 3 eV in the monoxides from MnO to NiO (Liu et al., 2020, J. Phys.: Condens. Matter 32, 015502). In our tests it is 0.7 eV too wide in TiO₂, whose shell is empty, and in LiCoO₂, whose cobalt has no moment, it is 6.5 eV where HSE06 gives 4.2.", "Only its likeliest places were calculated, so a lower one may have been missed. Only the nearest neighbours are listed, so longer bonds may be left out."], "caution": "Some of these results are doubtful; see the notes after them.", "values": {"host_band_gap_eV": 1.37, "stable_charges": [1, -1], "further_charges_may_be_stable": true, "transition_levels": [{"charges": "+1/-1", "above_valence_band_eV": 0.95, "below_conduction_band_eV": 0.41}]}, "structure": {"cell": {"a": 3.463, "c": 15.542}, "sites": [["K", "2a", 0, 0, 0], ["Nb", "2b", 0, 0, 0.25], ["S", "4f", "1/3", "2/3", 0.1512]], "relaxed_in": "r²SCAN", "starting_structure": "a calculated one from the Materials Project"}, "ground_state": {"method": "r²SCAN", "program": "our DFT code", "energy_above_hull_meV_per_atom": 0, "magnetic_order": "none"}, "notes_on_the_results": {"notes": ["As the Fermi level rises through the gap, the defect's charge goes from +1 to −1. (+1/−1) lies 0.95 eV above the valence-band top and 0.41 eV below the conduction-band bottom. It takes more than one electron at once, but there the charge 0 lies 0.08 eV higher, so near that a negative U isn't shown.", "Counting from the valence-band top, the study from r²SCAN's energies, in HSE06's gap of 1.3 eV, has (+1/−1) at 0.86 eV. That puts (+1/−1) 0.42 eV below HSE06's conduction-band bottom.", "At a charge of +1, it has 3 Nb at 1.99 Å. At a charge of −1, it has 3 K at 2.21 Å and 3 S at 2.59 to 2.63 Å.", "Another form of this crystal is 5 meV per atom lower, so this one may be unstable to a distortion that this supercell can't hold.", "The remaining notes are on the crystal's structure and ground state.", "At its size, the gap in r²SCAN is typically 20 to 40% too narrow, by our tests, and can be under half the real one."]}, "run_times": {"this_property": ["Our DFT code, r²SCAN DFPT permittivity and Born charges with their ground state (8 atoms, 162 k-points, further k-points of its own for the field's response): 13 s on 16 vCPUs (AMD EPYC).", "Our DFT code, RPA@r²SCAN dielectric matrix at one q-point with its ground state (8 atoms, 9 k-points, 673 empty bands, 150 eV screening cutoff): 9 s on 16 vCPUs (Intel Xeon).", "Our DFT code, DD-RSH-CAM single point (8 atoms, 128 k-points): 34 s on 16 vCPUs (Intel Xeon).", "Our DFT code, DD-RSH-CAM's screened stand-in single point with band energies (8 atoms, 128 k-points, bands at 5 k-points): 60 s on 16 vCPUs (Intel Xeon).", "Our DFT code, r²SCAN single point (8 atoms, 98 k-points): 5 s on 4 vCPUs (Intel Xeon).", "Our DFT code, HSE06 single point with band energies (8 atoms, 128 k-points, bands at 5 k-points): 59 s on 16 vCPUs (Intel Xeon).", "Our DFT code, r²SCAN single point with band energies (8 atoms, 162 k-points, bands at 4 k-points): 7 s on 4 vCPUs (Intel Xeon).", "Our DFT code, r²SCAN DFPT Γ-point phonons, permittivity and Born charges with their ground state (8 atoms, 162 k-points, further k-points of its own for the field's response): 16 s on 16 vCPUs (AMD EPYC).", "pydefect, finite-size charge corrections, 12 runs: 2 to 3 s each on 4 vCPUs, summing to 28 s.", "Its runs, timed or not, include those on the perfect crystal, and the semilocal search for the defect's structures."]}}